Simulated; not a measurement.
{"formula": "Ba2AuSn", "space_group": "P4/mmm", "property": "Bader charges", "method": {"name": "r²SCAN, with Bader's analysis of the density", "program": "our DFT code", "known_error": "In our tests on over 100 crystals, our DFT code's and VASP's mean charges of an element differed by 0.01 e in the median, and by about 0.3 e at most, in perchlorates, where our DFT code's match a calculation with all the electrons."}, "notes": ["A Bader charge is not an oxidation state: in a salt it's usually smaller, and in an alloy it also counts how the atoms share the space.", "Our own script averages the atoms' charges, and gives any maximum of the density on a bond between two like atoms of a non-metal or metalloid to those atoms.", "Electrons between the atoms, as in an electride, count as an atom's unless the density has a maximum there.", "The values leave out spin–orbit coupling."], "values": {"mean_charges_e": {"Ba": 1.21, "Au": -1.15, "Sn": -1.26}, "mean_basin_volumes_Å3": {"Ba": 28.6, "Au": 37.2, "Sn": 44.6}}, "structure": {"cell": {"a": 4.005, "c": 8.66}, "sites": [["Ba", "2g", 0, 0, 0.2368], ["Au", "1c", 0.5, 0.5, 0], ["Sn", "1d", 0.5, 0.5, 0.5]], "relaxed_in": "r²SCAN", "starting_structure": "a calculated one from the Alexandria database"}, "ground_state": {"method": "r²SCAN", "program": "our DFT code", "energy_above_hull_meV_per_atom": 82, "magnetic_order": "none"}, "run_times": {"this_property": ["Our DFT code, r²SCAN single point with Bader charges (4 atoms, 1,568 k-points): 18 s on 4 vCPUs (AMD EPYC)."]}}